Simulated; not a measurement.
{"formula": "Ba2CuTeO6", "space_group": "C2/m", "property": "relaxed structure and ground state", "method": {"name": "BEEF-vdW", "program": "VASP 6.6.1", "in_general": "The crystal is relaxed with density functional theory in VASP, a plane-wave PAW code, using BEEF-vdW, a nonlocal van der Waals functional that was trained on molecules, solids and surfaces, with spin. DFT starts from a learned potential's guess (PET-MAD or PET-OMat) where that lies near the starting structure, and from the starting structure too where the guess goes far. A few collinear magnetic orders are tried wherever a moment survives, and the relaxation keeps the starting symmetry unless such an order lowers it. All this is at 0 K, for perfectly ordered crystals, without zero-point energy, spin–orbit coupling or a Hubbard U. VASP gives the energies, forces and stresses, and our own optimiser moves the atoms and the cell, with the stress corrected for the finite cutoff."}, "structure": {"cell": {"a": 10.78, "b": 5.747, "c": 10.277, "beta": 105.66}, "sites": [["Ba", "4i", 0.1352, 0, 0.3934], ["Ba", "4i", 0.2803, 0, 0.8533], ["Cu", "4i", 0.4172, 0, 0.2132], ["Te", "2a", 0, 0, 0], ["Te", "2d", 0, 0.5, 0.5], ["O", "4i", 0.1539, 0, 0.149], ["O", "4i", 0.3604, 0, 0.5891], ["O", "8j", 0.0861, 0.2448, 0.9172], ["O", "8j", 0.09, 0.2692, 0.6332]], "relaxed_in": "BEEF-vdW", "starting_structure": "a calculated one from the Open Quantum Materials Database", "before_relaxation": {"space_group": "C2/m", "cell": {"a": 10.242, "b": 5.714, "c": 10.159, "beta": 108.12}, "sites": [["Ba", "4i", 0.1287, 0, 0.3735], ["Ba", "4i", 0.2848, 0, 0.8555], ["Cu", "4i", 0.4066, 0, 0.2169], ["Te", "2a", 0, 0, 0], ["Te", "2d", 0, 0.5, 0.5], ["O", "4i", 0.1859, 0, 0.1251], ["O", "4i", 0.3626, 0, 0.5949], ["O", "8j", 0.0502, 0.2431, 0.8876], ["O", "8j", 0.1046, 0.2678, 0.6326]]}}, "values": {"volume_Å3_per_atom": 15.33, "density_g_per_cm3": 6.09, "formation_energy_eV_per_atom": -1.813, "band_gap_eV": 0.77, "least_direct_gap_eV": 0.87, "magnetic_order": "antiferromagnetic", "net_spin_moment_μB_per_formula_unit": 0.0, "largest_atomic_spin_moment_μB": 0.54}, "notes_on_the_results": {"notes": ["Relaxed Ba₂CuTeO₆: space group C2/m, 20 atoms in the primitive cell, 15.33 Å³ per atom, 6.09 g/cm³", "Neighbours: Ba1 has 8 O at 2.57 to 3.06 Å [2 more O at 3.32 Å]. Ba2 has 9 O at 2.75 to 3.06 Å [2 more O at 3.50 Å]. Cu has 6 O (4 at 1.98 to 2.08 and 2 at 2.69 to 2.73 Å). Te1 and Te2 have 6 O at 1.93 to 2.00 Å [TeO₆ octahedron, angles 85 to 95°]. O1 has 1 Te at 1.93 Å, 3 Ba (1 at 2.57 and 2 at 2.96 Å) and 1 Cu at 2.73 Å. O2 has 1 Te at 1.96 Å, 1 Cu at 2.69 Å and 4 Ba (1 at 2.70, 2 at 2.88 and 1 at 3.06 Å). O3 has 1 Cu at 1.98 Å, 1 Te at 2.00 Å (Cu–O–Te 152°) and 2 Ba at 2.75 and 2.82 Å. O4 has 1 Te at 1.96 Å, 1 Cu at 2.08 Å (Te–O–Cu 89°) and 3 Ba (1 at 2.83, 1 at 3.04 and 1 at 3.06 Å). The shortest Cu–Te distance is 2.84 Å and Ba–Cu 3.51 Å.", "DFT ends in this structure both from the starting structure and from a learned potential's guess.", "Formation energy: −1.813 eV per atom, from bcc Ba (space group Im-3m), fcc Cu (space group Fm-3m), trigonal Te (space group P3_121) and O₂ molecules.", "Magnetism: antiferromagnetic, with no net moment. Spins are opposed in all of the Cu–Cu pairs at 5.16 Å and in half at 5.65 Å. The moments within atomic spheres, whose radii are about 0.4 of each atom's shortest bond and so grow with it, are Cu ±0.54, O3 ±0.06, O4 ±0.09 μB.", "This is the lowest state found from 13 collinear starts. On the structure relaxed from parallel spins, rougher runs with fewer k-points give the states these energies in meV per Cu, by the share of Cu–Cu pairs that are opposed: this order (all at 5.14 Å, 2/3 at 5.67 Å and all at 5.75 Å), −18.6; none at 5.14 Å, 2/3 at 5.67 Å and all at 5.75 Å, −16.4; none at 5.14 Å, 1/3 at 5.67 Å and all at 5.75 Å, −12.1; all at 5.14 Å, 1/3 at 5.67 Å and all at 5.75 Å, −11.0; parallel, 0. With each relaxed and with the full k-points, this state lies 19.0 meV per Cu below parallel spins. The list leaves out further states, from −9.2 up.", "Band gap (BEEF-vdW): 0.77 eV, indirect. The least direct gap is 0.87 eV. That is in the zone of the magnetic cell, which is twice as large as the crystal's primitive cell and folds its bands."]}, "run_times": {"this_calculation": ["VASP, BEEF-vdW single point, 21 runs: from 48 s (20 atoms, 30 k-points, light settings) to 25 min (40 atoms, 50 k-points, spin-polarised) on 32 vCPUs, summing to 2.2 h.", "The learned potential PET-OMat, finite-difference Hessian to precondition DFT's relaxation, 4 runs: from 12 s to 15 s (both of those: 20 atoms) on 4 vCPUs, summing to 55 s.", "VASP, BEEF-vdW relaxation, 4 runs (spin-polarised): from 5.8 min (20 atoms, 24 k-points, 3 steps) to 28 min (40 atoms, 16 k-points, 3 steps) on 32 vCPUs (AMD EPYC), summing to 70 min.", "VASP, BEEF-vdW single point with band energies (40 atoms, 50 k-points, bands at 138 k-points, spin-polarised): 82 min on 32 vCPUs (AMD EPYC).", "Together these used 150 vCPU-hours."]}}